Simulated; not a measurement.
{"formula": "Ti4RhPt3", "space_group": "Pm", "property": "optical response and colour of a metal", "method": {"name": "r²SCAN", "program": "dft", "known_error": "In our tests on 21 metals, its reflectance near 633 nm missed the measured one by 4 percentage points in the median, but by 19 to 28 in copper, TiN and AuAl₂, and in an earlier test by 38 in VN."}, "notes": ["The spectrum is that of independent particles, without local fields or spin–orbit coupling. The free electrons' damping isn't calculated, but taken as 0.1 eV. The transitions between bands are smeared by 0.1 eV, and their lifetimes, which would smooth peaks and dips, are left out.", "A reflectance is a flat surface's at normal incidence, and the colour is that of its mirror reflection in daylight. They and ε are means over polarisations. The film is free-standing and has that mean ε, and the sunlight is AM1.5G. The sphere is far smaller than the wavelength, and a value for a range is a mean over photon energy.", "The lowest plasmon is taken as the first energy at which ε₁ rises through zero with an ε₂ under 2, or under 5 if that zero is sharp. The strongest peak of energy loss can lie far higher. Over 8 eV ε₁ often grazes zero, so the plasmon can be many eV wide, and another zero could have counted. Its energy hasn't been tested against measurement."], "values": {"unscreened_plasma_energy_of_free_electrons_eV": 2.91, "least_unscreened_plasma_energy_over_polarisations_eV": 2.85, "polarisation_of_plasmon_and_onset": "none, as they are those of the mean ε", "lowest_plasmon_eV": 12.32, "interband_onset_eV": null, "reflectance_percent": {"450 nm": 54, "550 nm": 51, "633 nm": 52, "650 nm": 52}, "permittivity_at_633_nm": {"ε1": 8.2, "ε2": 23}, "interband_ε2": {"0.5 eV": 35, "0.75 eV": 27, "1 eV": 27, "1.25 eV": 28, "1.5 eV": 33, "2 eV": 23, "3 eV": 21, "5 eV": 13}, "colour_CIELAB": {"L*": 77, "a*": 2, "b*": -2, "C*": 3}, "sunlight_absorbed_by_an_opaque_piece_percent": 45, "daylight_through_a_10_nm_film_percent": 19, "width_of_hyperbolic_range_eV": 0.0, "absorption_of_a_small_sphere_in_water_um2_per_um3": {"400 to 700 nm": 9.8, "700 to 1350 nm": 3.6}, "mean_interband_ε2_from_800_to_2500_nm": 29}, "structure": {"cell": {"a": 5.273, "b": 4.3, "c": 5.591, "beta": 90.13}, "sites": [["Ti", "1a", 0, 0, 0], ["Ti", "1a", 0.2223, 0, 0.5034], ["Ti", "1b", 0.4999, 0.5, 0.8188], ["Ti", "1b", 0.7203, 0.5, 0.3281], ["Rh", "1a", 0.6845, 0, 0.609], ["Pt", "1a", 0.5283, 0, 0.1099], ["Pt", "1b", 0.0182, 0.5, 0.7125], ["Pt", "1b", 0.1991, 0.5, 0.2125]], "relaxed_in": "r²SCAN", "starting_structure": "a guess, made by putting other elements into another crystal's structure, and relaxing or resizing it with learned potentials"}, "ground_state": {"method": "r²SCAN", "program": "dft", "energy_above_hull_meV_per_atom": 9, "magnetic_order": "none"}, "notes_on_the_results": {"notes": ["The free electrons' plasma energy is 2.91 eV (3.0 at 11° from c, 2.9 at 11° from a and 2.8 along b). The mean ε₁ first rises through zero at 0.59 eV, but with an ε₂ of 33 that is too damped to count as a plasmon. The lowest zero that is sharp, or has little loss, is the plasmon at 12.32 eV.", "The mean ε₂ of the transitions between bands is already over 1 at 0.3 eV, the lowest energy that is looked at, so no onset is given. A clear window, in which it stays under 1 just above the plasmon, is looked for only where the plasmon lies under 5 eV.", "The absorption of a small sphere of it in water has no strong, clear peak between 0.5 and 5 eV, but rises to 39 μm² per μm³ by 5 eV. The sphere's plasmon needs ε₁ near −3.5 and a small ε₂.", "From 3.29 eV to 3.84 eV, ε₁ is negative for one polarisation and positive for another, and that is the widest of several such stretches. But to count as hyperbolic it has to be larger in size than ε₂ in both, and no such range is 0.05 eV wide. Within that stretch it comes nearest at 3.79 eV, where ε is −1.1 + 18i nearly perpendicular to the ab plane and 1.4 + 20i at 8° from a."]}, "run_times": {"this_property": ["r²SCAN single point with independent-particle optics (8 atoms, 448 k-points, 112-point k-mesh for the optics, 140 bands, k·p interpolation between the k-points): 1.9 min on 4 vCPUs (AMD EPYC)."]}}